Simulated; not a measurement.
{"material": "amorphous Ti₀.₉Y₀.₁O₁.₉₅ on GaN", "family": "amorphous insulators on GaN and silicon carbide", "design": {"channel": "GaN", "host": "Ti", "guest": "Y", "share": 0.1, "nitrogen": 0}, "what": "one periodic stack of amorphous Ti₀.₉Y₀.₁O₁.₉₅ and GaN(0001), with two interfaces", "formula": "Ga120Ti33Y4H18N120O81", "method": "Quenched from the melt with the learned potential PET-MAD, and partly relaxed in r²SCAN with the channel's inner planes held. The barriers use this stack's line-up, HSE06 edges for the channel, and dielectric-dependent PBE0 edges for the vibrating glass. The channel is two mirrored halves, whose backs are capped with hydrogen and face each other across a gap.", "check_against_measurements": {"summary": "Barriers for holes were compared with 18 photoemission values from three groups, mostly of simple oxides on GaN. A change of insulator within one group's values was 0.63 eV off, against 1.03 eV for predicting no change, but among the metal oxides alone it was hardly better than predicting no change. Barriers for electrons failed the same check (1.6 eV off, no better than no change), and oxynitrides, the interface's own dipole and the other properties are unchecked.", "properties": {"barrier for holes": {"bar": "missed, with an error in a change of 0.63 eV, where 0.5 was allowed and predicting no change gives 1.03", "least_change_taken_as_resolved": "0.65 eV"}}, "failed": {"barrier for electrons": "an error in a change of 1.63 eV, against a bar of 0.50 and 1.60 for predicting no change"}}, "known_limit": "Against 12 measured cases on GaN and SiC, ten of this method's conduction edges were within about 0.8 eV, as often high as low. MgO's was about 3 eV too low, and that of an oxide of Al and Ti 1.5 eV too high. So a change in the barrier for electrons between insulators was no better than predicting none.", "caveats": ["By our own rule, a cell is partly crystallised if its cations' strongest Bragg peak is over half a perfect crystal's. Glassy ones have 0.15 to 0.4 of it, and some lie between.", "The hybrid's gaps of these glasses can miss those of real films by about 2 eV either way. Silica's is 9.9 eV against a measured 8.9 (Afanas'ev and Stesmans, 2000), and MgO's barriers on GaN are 2.3 eV for holes and 0.1 for electrons, against a measured 1.2 and 2.8 (Supardan and colleagues, 2019)."], "against_photoemission": "This very pair wasn't compared. In the check's TiO₂ on GaN, the insulator's conduction edge over the channel's valence edge is 0.53 eV above one group's measured value, and the barrier for holes is 0.34 eV above one group's measured value. This design may miss by another amount.", "quench_ps": 13.8, "partly_crystallised": false, "strongest_bragg_peak_of_the_cations": 0.178, "barriers_ev": {"electrons": 0.545, "holes": 0.96}, "r2scan_gap_at_one_k_point_ev": 2.267, "largest_force_left_ev_angstrom": 0.075, "structure_from_learned_potential": {"lattice_angstrom": [[9.567, 5.524, 0.0], [-9.567, 5.524, 0.0], [0.0, 0.0, 44.251]], "sites_fractional": [["Ga", 0.0074, 0.503, 0.6337], ["Ga", 0.1686, 0.8278, 0.6311], ["Ga", 0.9976, 0.9972, 0.6357], ["Ga", 0.1617, 0.3283, 0.6333], ["Ga", 0.3419, 0.6646, 0.6347], ["Ga", 0.3322, 0.1732, 0.6363], ["Ga", 0.5053, 0.5003, 0.6335], ["Ga", 0.6704, 0.8386, 0.6353], ["Ga", 0.5, 0.0068, 0.6346], ["Ga", 0.6717, 0.3372, 0.6322], ["Ga", 0.834, 0.6671, 0.6366], ["Ga", 0.8346, 0.1705, 0.6339], ["N", 0.1764, 0.6644, 0.6184], ["N", 0.3313, 0.004, 0.6207], ["N", 0.1626, 0.1617, 0.6197], ["N", 0.3344, 0.4941, 0.62], ["N", 0.5028, 0.8389, 0.6209], ["N", 0.5018, 0.3331, 0.6194], ["N", 0.6703, 0.6711, 0.6201], ["N", 0.8361, 0.0041, 0.6202], ["N", 0.6675, 0.1679, 0.6189], ["N", 0.8409, 0.506, 0.6199], ["N", 0.0001, 0.8319, 0.6199], ["N", 0.9996, 0.3345, 0.6184], ["Ga", 0.168, 0.6656, 0.5748], ["Ga", 0.3335, 0.0015, 0.5759], ["Ga", 0.1659, 0.1653, 0.5758], ["Ga", 0.3333, 0.499, 0.5756], ["Ga", 0.5005, 0.8343, 0.5761], ["Ga", 0.4996, 0.3329, 0.5754], ["Ga", 0.6679, 0.6677, 0.5759], ["Ga", 0.8342, 0.0007, 0.5759], ["Ga", 0.6669, 0.1666, 0.5752], ["Ga", 0.835, 0.5018, 0.5757], ["Ga", 0.9991, 0.8331, 0.5758], ["Ga", 0.9997, 0.3333, 0.575], ["N", 0.0, 0.5, 0.5609], ["N", 0.1667, 0.8333, 0.5609], ["N", 0.0, 0.0, 0.5609], ["N", 0.1667, 0.3333, 0.5609], ["N", 0.3333, 0.6667, 0.5609], ["N", 0.3333, 0.1667, 0.5609], ["N", 0.5, 0.5, 0.5609], ["N", 0.6667, 0.8333, 0.5609], ["N", 0.5, 0.0, 0.5609], ["N", 0.6667, 0.3333, 0.5609], ["N", 0.8333, 0.6667, 0.5609], ["N", 0.8333, 0.1667, 0.5609], ["Ga", 0.0, 0.5, 0.5167], ["Ga", 0.1667, 0.8333, 0.5167], ["Ga", 0.0, 0.0, 0.5167], ["Ga", 0.1667, 0.3333, 0.5167], ["Ga", 0.3333, 0.6667, 0.5167], ["Ga", 0.3333, 0.1667, 0.5167], ["Ga", 0.5, 0.5, 0.5167], ["Ga", 0.6667, 0.8333, 0.5167], ["Ga", 0.5, 0.0, 0.5167], ["Ga", 0.6667, 0.3333, 0.5167], ["Ga", 0.8333, 0.6667, 0.5167], ["Ga", 0.8333, 0.1667, 0.5167], ["N", 0.1667, 0.6667, 0.5022], ["N", 0.3333, 1.0, 0.5022], ["N", 0.1667, 0.1667, 0.5022], ["N", 0.3333, 0.5, 0.5022], ["N", 0.5, 0.8333, 0.5022], ["N", 0.5, 0.3333, 0.5022], ["N", 0.6667, 0.6667, 0.5022], ["N", 0.8333, 1.0, 0.5022], ["N", 0.6667, 0.1667, 0.5022], ["N", 0.8333, 0.5, 0.5022], ["N", 0.0, 0.8333, 0.5022], ["N", 1.0, 0.3333, 0.5022], ["Ga", 0.1667, 0.6667, 0.458], ["Ga", 0.3333, 1.0, 0.458], ["Ga", 0.1667, 0.1667, 0.458], ["Ga", 0.3333, 0.5, 0.458], ["Ga", 0.5, 0.8333, 0.458], ["Ga", 0.5, 0.3333, 0.458], ["Ga", 0.6667, 0.6667, 0.458], ["Ga", 0.8333, 1.0, 0.458], ["Ga", 0.6667, 0.1667, 0.458], ["Ga", 0.8333, 0.5, 0.458], ["Ga", 0.0, 0.8333, 0.458], ["Ga", 1.0, 0.3333, 0.458], ["N", 0.0, 0.5, 0.4435], ["N", 0.1667, 0.8333, 0.4435], ["N", 0.0, 0.0, 0.4435], ["N", 0.1667, 0.3333, 0.4435], ["N", 0.3333, 0.6667, 0.4435], ["N", 0.3333, 0.1667, 0.4435], ["N", 0.5, 0.5, 0.4435], ["N", 0.6667, 0.8333, 0.4435], ["N", 0.5, 0.0, 0.4435], ["N", 0.6667, 0.3333, 0.4435], ["N", 0.8333, 0.6667, 0.4435], ["N", 0.8333, 0.1667, 0.4435], ["Ga", 0.0, 0.5, 0.3993], ["Ga", 0.1667, 0.8333, 0.3993], ["Ga", 0.0, 0.0, 0.3993], ["Ga", 0.1667, 0.3333, 0.3993], ["Ga", 0.3333, 0.6667, 0.3993], ["Ga", 0.3333, 0.1667, 0.3993], ["Ga", 0.5, 0.5, 0.3993], ["Ga", 0.6667, 0.8333, 0.3993], ["Ga", 0.5, 0.0, 0.3993], ["Ga", 0.6667, 0.3333, 0.3993], ["Ga", 0.8333, 0.6667, 0.3993], ["Ga", 0.8333, 0.1667, 0.3993], ["N", 0.1667, 0.6667, 0.3848], ["N", 0.3333, 1.0, 0.3848], ["N", 0.1667, 0.1667, 0.3848], ["N", 0.3333, 0.5, 0.3848], ["N", 0.5, 0.8333, 0.3848], ["N", 0.5, 0.3333, 0.3848], ["N", 0.6667, 0.6667, 0.3848], ["N", 0.8333, 1.0, 0.3848], ["N", 0.6667, 0.1667, 0.3848], ["N", 0.8333, 0.5, 0.3848], ["N", 0.0, 0.8333, 0.3848], ["N", 1.0, 0.3333, 0.3848], ["H", 0.3333, 1.0, 0.3618], ["H", 0.1667, 0.1667, 0.3618], ["H", 0.3333, 0.5, 0.3618], ["H", 0.5, 0.8333, 0.3618], ["H", 0.6667, 0.6667, 0.3618], ["H", 0.6667, 0.1667, 0.3618], ["H", 0.8333, 0.5, 0.3618], ["H", 0.0, 0.8333, 0.3618], ["H", 1.0, 0.3333, 0.3618], ["Ga", 0.9997, 0.5024, 0.9999], ["Ga", 0.1655, 0.837, 0.9998], ["Ga", 0.9952, 0.0, 0.0005], ["Ga", 0.1656, 0.3377, 0.0003], ["Ga", 0.3331, 0.6716, 0.0016], ["Ga", 0.3254, 0.1637, 0.9973], ["Ga", 0.5025, 0.5003, 0.001], ["Ga", 0.6672, 0.8339, 0.0014], ["Ga", 0.4975, 0.0045, 0.9999], ["Ga", 0.6649, 0.3326, 0.9998], ["Ga", 0.8316, 0.6665, 0.0011], ["Ga", 0.8354, 0.1697, 0.9991], ["N", 0.1662, 0.6703, 0.0145], ["N", 0.3304, 0.0024, 0.0146], ["N", 0.163, 0.1685, 0.0136], ["N", 0.3368, 0.5054, 0.0146], ["N", 0.5012, 0.8385, 0.014], ["N", 0.4943, 0.3289, 0.0135], ["N", 0.666, 0.6659, 0.0156], ["N", 0.8319, 0.002, 0.015], ["N", 0.6656, 0.1671, 0.014], ["N", 0.8306, 0.499, 0.0146], ["N", 0.9984, 0.8339, 0.0147], ["N", 0.0016, 0.3386, 0.015], ["Ga", 0.1662, 0.667, 0.0587], ["Ga", 0.3329, 0.0006, 0.0584], ["Ga", 0.1667, 0.167, 0.0581], ["Ga", 0.334, 0.5006, 0.0587], ["Ga", 0.5005, 0.8345, 0.0586], ["Ga", 0.4989, 0.3319, 0.0581], ["Ga", 0.6667, 0.6663, 0.0592], ["Ga", 0.8337, 0.0009, 0.0587], ["Ga", 0.6668, 0.1667, 0.0582], ["Ga", 0.833, 0.4995, 0.0586], ["Ga", 0.0001, 0.8334, 0.0587], ["Ga", 0.0003, 0.3341, 0.0586], ["N", 0.0, 0.5, 0.0732], ["N", 0.1667, 0.8333, 0.0732], ["N", 0.0, 0.0, 0.0732], ["N", 0.1667, 0.3333, 0.0732], ["N", 0.3333, 0.6667, 0.0732], ["N", 0.3333, 0.1667, 0.0732], ["N", 0.5, 0.5, 0.0732], ["N", 0.6667, 0.8333, 0.0732], ["N", 0.5, 0.0, 0.0732], ["N", 0.6667, 0.3333, 0.0732], ["N", 0.8333, 0.6667, 0.0732], ["N", 0.8333, 0.1667, 0.0732], ["Ga", 0.0, 0.5, 0.1174], ["Ga", 0.1667, 0.8333, 0.1174], ["Ga", 0.0, 0.0, 0.1174], ["Ga", 0.1667, 0.3333, 0.1174], ["Ga", 0.3333, 0.6667, 0.1174], ["Ga", 0.3333, 0.1667, 0.1174], ["Ga", 0.5, 0.5, 0.1174], ["Ga", 0.6667, 0.8333, 0.1174], ["Ga", 0.5, 0.0, 0.1174], ["Ga", 0.6667, 0.3333, 0.1174], ["Ga", 0.8333, 0.6667, 0.1174], ["Ga", 0.8333, 0.1667, 0.1174], ["N", 0.1667, 0.6667, 0.1319], ["N", 0.3333, 1.0, 0.1319], ["N", 0.1667, 0.1667, 0.1319], ["N", 0.3333, 0.5, 0.1319], ["N", 0.5, 0.8333, 0.1319], ["N", 0.5, 0.3333, 0.1319], ["N", 0.6667, 0.6667, 0.1319], ["N", 0.8333, 1.0, 0.1319], ["N", 0.6667, 0.1667, 0.1319], ["N", 0.8333, 0.5, 0.1319], ["N", 0.0, 0.8333, 0.1319], ["N", 1.0, 0.3333, 0.1319], ["Ga", 0.1667, 0.6667, 0.1761], ["Ga", 0.3333, 1.0, 0.1761], ["Ga", 0.1667, 0.1667, 0.1761], ["Ga", 0.3333, 0.5, 0.1761], ["Ga", 0.5, 0.8333, 0.1761], ["Ga", 0.5, 0.3333, 0.1761], ["Ga", 0.6667, 0.6667, 0.1761], ["Ga", 0.8333, 1.0, 0.1761], ["Ga", 0.6667, 0.1667, 0.1761], ["Ga", 0.8333, 0.5, 0.1761], ["Ga", 0.0, 0.8333, 0.1761], ["Ga", 1.0, 0.3333, 0.1761], ["N", 0.0, 0.5, 0.1905], ["N", 0.1667, 0.8333, 0.1905], ["N", 0.0, 0.0, 0.1905], ["N", 0.1667, 0.3333, 0.1905], ["N", 0.3333, 0.6667, 0.1905], ["N", 0.3333, 0.1667, 0.1905], ["N", 0.5, 0.5, 0.1905], ["N", 0.6667, 0.8333, 0.1905], ["N", 0.5, 0.0, 0.1905], ["N", 0.6667, 0.3333, 0.1905], ["N", 0.8333, 0.6667, 0.1905], ["N", 0.8333, 0.1667, 0.1905], ["Ga", 0.0, 0.5, 0.2348], ["Ga", 0.1667, 0.8333, 0.2348], ["Ga", 0.0, 0.0, 0.2348], ["Ga", 0.1667, 0.3333, 0.2348], ["Ga", 0.3333, 0.6667, 0.2348], ["Ga", 0.3333, 0.1667, 0.2348], ["Ga", 0.5, 0.5, 0.2348], ["Ga", 0.6667, 0.8333, 0.2348], ["Ga", 0.5, 0.0, 0.2348], ["Ga", 0.6667, 0.3333, 0.2348], ["Ga", 0.8333, 0.6667, 0.2348], ["Ga", 0.8333, 0.1667, 0.2348], ["N", 0.1667, 0.6667, 0.2492], ["N", 0.3333, 1.0, 0.2492], ["N", 0.1667, 0.1667, 0.2492], ["N", 0.3333, 0.5, 0.2492], ["N", 0.5, 0.8333, 0.2492], ["N", 0.5, 0.3333, 0.2492], ["N", 0.6667, 0.6667, 0.2492], ["N", 0.8333, 1.0, 0.2492], ["N", 0.6667, 0.1667, 0.2492], ["N", 0.8333, 0.5, 0.2492], ["N", 0.0, 0.8333, 0.2492], ["N", 1.0, 0.3333, 0.2492], ["H", 0.3333, 1.0, 0.2723], ["H", 0.1667, 0.1667, 0.2723], ["H", 0.3333, 0.5, 0.2723], ["H", 0.5, 0.8333, 0.2723], ["H", 0.6667, 0.6667, 0.2723], ["H", 0.6667, 0.1667, 0.2723], ["H", 0.8333, 0.5, 0.2723], ["H", 0.0, 0.8333, 0.2723], ["H", 1.0, 0.3333, 0.2723], ["O", 0.801, 0.7357, 0.7732], ["Ti", 0.6636, 0.4658, 0.7043], ["Ti", 0.6574, 0.4823, 0.9305], ["Y", 0.4141, 0.6666, 0.8149], ["Ti", 0.1741, 0.9987, 0.7466], ["O", 0.3582, 0.0244, 0.7514], ["O", 0.2574, 0.6081, 0.855], ["O", 0.6521, 0.3299, 0.9577], ["O", 0.9743, 0.872, 0.7312], ["O", 0.115, 0.2816, 0.7831], ["O", 0.38, 0.6493, 0.675], ["Ti", 0.1621, 0.2015, 0.8151], ["O", 0.7912, 0.935, 0.9064], ["O", 0.8517, 0.2304, 0.7769], ["Ti", 0.2245, 0.2692, 0.703], ["Ti", 0.9856, 0.6649, 0.934], ["Ti", 0.0255, 0.8211, 0.6932], ["O", 0.9121, 0.5523, 0.786], ["O", 0.64, 0.7254, 0.8136], ["Y", 0.8741, 0.3301, 0.9265], ["O", 0.9499, 0.7632, 0.8192], ["O", 0.344, 0.6851, 0.958], ["O", 0.0474, 0.2474, 0.7279], ["O", 0.5073, 0.5044, 0.9581], ["O", 0.8284, 0.0863, 0.8635], ["Ti", 0.6718, 0.1971, 0.7002], ["O", 0.8201, 0.0112, 0.7336], ["O", 0.5342, 0.3364, 0.9109], ["O", 0.0344, 0.686, 0.723], ["O", 0.6329, 0.7238, 0.7271], ["O", 0.1334, 0.2885, 0.8482], ["Y", 0.7463, 0.1363, 0.8217], ["O", 0.8573, 0.0163, 0.7992], ["Ti", 0.9322, 0.1413, 0.7635], ["O", 0.216, 0.5632, 0.7873], ["O", 0.078, 0.0295, 0.8417], ["O", 0.4774, 0.8721, 0.7974], ["O", 0.3339, 0.0214, 0.8168], ["O", 0.8247, 0.1957, 0.6754], ["O", 0.1248, 0.8301, 0.7755], ["Ti", 0.338, 0.8331, 0.9361], ["O", 0.9872, 0.8221, 0.9157], ["Y", 0.7381, 0.3506, 0.7659], ["Ti", 0.6503, 0.6661, 0.8653], ["Ti", 0.3964, 0.9691, 0.7122], ["O", 0.3295, 0.7873, 0.7168], ["O", 0.7061, 0.5403, 0.8481], ["O", 0.4603, 0.0031, 0.9581], ["Ti", 0.6037, 0.5767, 0.7628], ["O", 0.5543, 0.0254, 0.8566], ["O", 0.9947, 0.5279, 0.9587], ["O", 0.6537, 0.157, 0.9108], ["Ti", 0.1601, 0.6928, 0.8699], ["O", 0.6118, 0.4493, 0.7915], ["O", 0.3432, 0.2933, 0.8117], ["O", 0.5503, 0.5248, 0.675], ["Ti", 0.2214, 0.4556, 0.7607], ["O", 0.47, 0.518, 0.8482], ["O", 0.6783, 0.6486, 0.9069], ["O", 0.7768, 0.5497, 0.7374], ["O", 0.8257, 0.8335, 0.8559], ["Ti", 0.9432, 0.0151, 0.873], ["O", 0.8341, 0.5158, 0.9145], ["Ti", 0.5168, 0.3936, 0.8301], ["Ti", 0.9446, 0.6964, 0.7608], ["O", 0.1071, 0.2869, 0.6734], ["O", 0.8415, 0.6693, 0.6793], ["O", 0.3104, 0.4527, 0.7171], ["O", 0.0436, 0.4954, 0.6749], ["O", 0.9747, 0.9527, 0.6773], ["O", 0.169, 0.7119, 0.9115], ["O", 0.2876, 0.1324, 0.9559], ["Ti", 0.1988, 0.4335, 0.8749], ["O", 0.2133, 0.8636, 0.8552], ["O", 0.1164, 0.0394, 0.7875], ["O", 0.6873, 0.356, 0.6733], ["O", 0.5952, 0.1607, 0.7925], ["O", 0.9838, 0.9715, 0.9586], ["O", 0.3377, 0.4853, 0.9045], ["Ti", 0.857, 0.5357, 0.8284], ["O", 0.5744, 0.7914, 0.8658], ["O", 0.8387, 0.318, 0.7229], ["O", 0.1198, 0.5023, 0.7298], ["O", 0.164, 0.836, 0.9574], ["Ti", 0.1265, 0.9123, 0.8155], ["O", 0.4728, 0.8615, 0.9103], ["Ti", 0.4779, 0.6011, 0.7014], ["O", 0.1366, 0.7662, 0.6708], ["Ti", 0.7952, 0.8768, 0.7088], ["O", 0.4815, 0.2375, 0.853], ["O", 0.5809, 0.0528, 0.7267], ["O", 0.2011, 0.3812, 0.9598], ["Ti", 0.5152, 0.1658, 0.9279], ["O", 0.5994, 0.2925, 0.7237], ["Ti", 0.1549, 0.6441, 0.7043], ["Ti", 0.8109, 0.8218, 0.9347], ["O", 0.0849, 0.0882, 0.9029], ["O", 0.6901, 0.818, 0.9608], ["O", 0.3206, 0.2328, 0.675], ["Ti", 0.1329, 0.007, 0.9327], ["O", 0.9871, 0.5891, 0.8578], ["O", 0.8608, 0.1953, 0.9597], ["O", 0.5259, 0.4693, 0.7293], ["O", 0.4282, 0.5505, 0.7729], ["Ti", 0.3526, 0.517, 0.9433], ["Ti", 0.4389, 0.0031, 0.7866], ["Ti", 0.6337, 0.9489, 0.8863], ["O", 0.2172, 0.9654, 0.7061], ["Ti", 0.9832, 0.3307, 0.7004], ["O", 0.8273, 0.6615, 0.9586], ["Ti", 0.4045, 0.053, 0.8597], ["Ti", 0.8197, 0.8357, 0.8097], ["O", 0.497, 0.0543, 0.675], ["O", 0.0551, 0.4056, 0.8955], ["O", 0.362, 0.0373, 0.903], ["O", 0.7953, 0.3556, 0.8271], ["O", 0.6895, 0.8607, 0.6765], ["O", 0.225, 0.1737, 0.737]]}, "structure_after_r2scan": {"lattice_angstrom": [[9.567, 5.524, 0.0], [-9.567, 5.524, 0.0], [0.0, 0.0, 44.251]], "sites_fractional": [["Ga", 0.007, 0.5016, 0.6339], ["Ga", 0.1677, 0.8262, 0.6312], ["Ga", 0.9977, 0.9954, 0.6355], ["Ga", 0.1615, 0.3271, 0.633], ["Ga", 0.341, 0.663, 0.6349], ["Ga", 0.3314, 0.1723, 0.6363], ["Ga", 0.5045, 0.4992, 0.6333], ["Ga", 0.6702, 0.8378, 0.635], ["Ga", 0.499, 0.005, 0.6346], ["Ga", 0.6705, 0.3353, 0.6322], ["Ga", 0.833, 0.6653, 0.6363], ["Ga", 0.8336, 0.1686, 0.6334], ["N", 0.1756, 0.6629, 0.6186], ["N", 0.3307, 0.0027, 0.6208], ["N", 0.1624, 0.1607, 0.6195], ["N", 0.3342, 0.4935, 0.62], ["N", 0.502, 0.8373, 0.6209], ["N", 0.5012, 0.3321, 0.6194], ["N", 0.6698, 0.67, 0.62], ["N", 0.8363, 0.0029, 0.6201], ["N", 0.6664, 0.1664, 0.619], ["N", 0.8402, 0.5041, 0.62], ["N", 0.9995, 0.8298, 0.6198], ["N", 0.9989, 0.3334, 0.6185], ["Ga", 0.1679, 0.6654, 0.575], ["Ga", 0.3333, 0.0014, 0.576], ["Ga", 0.1659, 0.1652, 0.5757], ["Ga", 0.3332, 0.499, 0.5756], ["Ga", 0.5004, 0.8341, 0.5761], ["Ga", 0.4995, 0.3328, 0.5754], ["Ga", 0.6679, 0.6676, 0.5758], ["Ga", 0.8343, 0.0006, 0.5758], ["Ga", 0.6667, 0.1664, 0.5752], ["Ga", 0.835, 0.5016, 0.5757], ["Ga", 0.999, 0.8329, 0.5757], ["Ga", 0.9997, 0.3334, 0.575], ["N", 0.0, 0.5, 0.5609], ["N", 0.1667, 0.8333, 0.5609], ["N", 0.0, 0.0, 0.5609], ["N", 0.1667, 0.3333, 0.5609], ["N", 0.3333, 0.6667, 0.5609], ["N", 0.3333, 0.1667, 0.5609], ["N", 0.5, 0.5, 0.5609], ["N", 0.6667, 0.8333, 0.5609], ["N", 0.5, 0.0, 0.5609], ["N", 0.6667, 0.3333, 0.5609], ["N", 0.8333, 0.6667, 0.5609], ["N", 0.8333, 0.1667, 0.5609], ["Ga", 0.0, 0.5, 0.5167], ["Ga", 0.1667, 0.8333, 0.5167], ["Ga", 0.0, 0.0, 0.5167], ["Ga", 0.1667, 0.3333, 0.5167], ["Ga", 0.3333, 0.6667, 0.5167], ["Ga", 0.3333, 0.1667, 0.5167], ["Ga", 0.5, 0.5, 0.5167], ["Ga", 0.6667, 0.8333, 0.5167], ["Ga", 0.5, 0.0, 0.5167], ["Ga", 0.6667, 0.3333, 0.5167], ["Ga", 0.8333, 0.6667, 0.5167], ["Ga", 0.8333, 0.1667, 0.5167], ["N", 0.1667, 0.6667, 0.5022], ["N", 0.3333, 1.0, 0.5022], ["N", 0.1667, 0.1667, 0.5022], ["N", 0.3333, 0.5, 0.5022], ["N", 0.5, 0.8333, 0.5022], ["N", 0.5, 0.3333, 0.5022], ["N", 0.6667, 0.6667, 0.5022], ["N", 0.8333, 1.0, 0.5022], ["N", 0.6667, 0.1667, 0.5022], ["N", 0.8333, 0.5, 0.5022], ["N", 0.0, 0.8333, 0.5022], ["N", 1.0, 0.3333, 0.5022], ["Ga", 0.1667, 0.6667, 0.458], ["Ga", 0.3333, 1.0, 0.458], ["Ga", 0.1667, 0.1667, 0.458], ["Ga", 0.3333, 0.5, 0.458], ["Ga", 0.5, 0.8333, 0.458], ["Ga", 0.5, 0.3333, 0.458], ["Ga", 0.6667, 0.6667, 0.458], ["Ga", 0.8333, 1.0, 0.458], ["Ga", 0.6667, 0.1667, 0.458], ["Ga", 0.8333, 0.5, 0.458], ["Ga", 0.0, 0.8333, 0.458], ["Ga", 1.0, 0.3333, 0.458], ["N", 0.0, 0.5, 0.4435], ["N", 0.1667, 0.8333, 0.4435], ["N", 0.0, 0.0, 0.4435], ["N", 0.1667, 0.3333, 0.4435], ["N", 0.3333, 0.6667, 0.4435], ["N", 0.3333, 0.1667, 0.4435], ["N", 0.5, 0.5, 0.4435], ["N", 0.6667, 0.8333, 0.4435], ["N", 0.5, 0.0, 0.4435], ["N", 0.6667, 0.3333, 0.4435], ["N", 0.8333, 0.6667, 0.4435], ["N", 0.8333, 0.1667, 0.4435], ["Ga", 0.0, 0.5, 0.3993], ["Ga", 0.1667, 0.8333, 0.3993], ["Ga", 0.0, 0.0, 0.3993], ["Ga", 0.1667, 0.3333, 0.3993], ["Ga", 0.3333, 0.6667, 0.3993], ["Ga", 0.3333, 0.1667, 0.3993], ["Ga", 0.5, 0.5, 0.3993], ["Ga", 0.6667, 0.8333, 0.3993], ["Ga", 0.5, 0.0, 0.3993], ["Ga", 0.6667, 0.3333, 0.3993], ["Ga", 0.8333, 0.6667, 0.3993], ["Ga", 0.8333, 0.1667, 0.3993], ["N", 0.1667, 0.6667, 0.3848], ["N", 0.3333, 1.0, 0.3848], ["N", 0.1667, 0.1667, 0.3848], ["N", 0.3333, 0.5, 0.3848], ["N", 0.5, 0.8333, 0.3848], ["N", 0.5, 0.3333, 0.3848], ["N", 0.6667, 0.6667, 0.3848], ["N", 0.8333, 1.0, 0.3848], ["N", 0.6667, 0.1667, 0.3848], ["N", 0.8333, 0.5, 0.3848], ["N", 0.0, 0.8333, 0.3848], ["N", 1.0, 0.3333, 0.3848], ["H", 0.3333, 1.0, 0.3618], ["H", 0.1667, 0.1667, 0.3618], ["H", 0.3333, 0.5, 0.3618], ["H", 0.5, 0.8333, 0.3618], ["H", 0.6667, 0.6667, 0.3618], ["H", 0.6667, 0.1667, 0.3618], ["H", 0.8333, 0.5, 0.3618], ["H", 0.0, 0.8333, 0.3618], ["H", 1.0, 0.3333, 0.3618], ["Ga", 0.999, 0.5013, 0.9999], ["Ga", 0.1654, 0.8355, 0.9997], ["Ga", 0.9952, 0.9988, 0.0003], ["Ga", 0.165, 0.3355, 0.0004], ["Ga", 0.3328, 0.6691, 0.0014], ["Ga", 0.325, 0.1619, 0.9974], ["Ga", 0.5021, 0.4993, 0.0006], ["Ga", 0.6674, 0.8331, 0.001], ["Ga", 0.4964, 0.0025, 0.9997], ["Ga", 0.6643, 0.3314, 0.9996], ["Ga", 0.8312, 0.6654, 0.0009], ["Ga", 0.8346, 0.1686, 0.9991], ["N", 0.1665, 0.6689, 0.0144], ["N", 0.3301, 0.0011, 0.0147], ["N", 0.1628, 0.1667, 0.0137], ["N", 0.3363, 0.5035, 0.0145], ["N", 0.5007, 0.8367, 0.0138], ["N", 0.494, 0.3282, 0.0133], ["N", 0.6656, 0.6651, 0.0153], ["N", 0.832, 0.001, 0.0148], ["N", 0.6645, 0.1657, 0.0139], ["N", 0.83, 0.498, 0.0146], ["N", 0.9982, 0.8328, 0.0146], ["N", 0.0014, 0.3375, 0.0149], ["Ga", 0.1662, 0.667, 0.0586], ["Ga", 0.3328, 0.0005, 0.0584], ["Ga", 0.1666, 0.1667, 0.0581], ["Ga", 0.3339, 0.5005, 0.0587], ["Ga", 0.5004, 0.8344, 0.0585], ["Ga", 0.4988, 0.3319, 0.058], ["Ga", 0.6667, 0.6663, 0.059], ["Ga", 0.8336, 0.0007, 0.0586], ["Ga", 0.6665, 0.1665, 0.0581], ["Ga", 0.8328, 0.4995, 0.0585], ["Ga", 0.0, 0.8333, 0.0586], ["Ga", 0.0002, 0.334, 0.0585], ["N", 0.0, 0.5, 0.0732], ["N", 0.1667, 0.8333, 0.0732], ["N", 0.0, 0.0, 0.0732], ["N", 0.1667, 0.3333, 0.0732], ["N", 0.3333, 0.6667, 0.0732], ["N", 0.3333, 0.1667, 0.0732], ["N", 0.5, 0.5, 0.0732], ["N", 0.6667, 0.8333, 0.0732], ["N", 0.5, 0.0, 0.0732], ["N", 0.6667, 0.3333, 0.0732], ["N", 0.8333, 0.6667, 0.0732], ["N", 0.8333, 0.1667, 0.0732], ["Ga", 0.0, 0.5, 0.1174], ["Ga", 0.1667, 0.8333, 0.1174], ["Ga", 0.0, 0.0, 0.1174], ["Ga", 0.1667, 0.3333, 0.1174], ["Ga", 0.3333, 0.6667, 0.1174], ["Ga", 0.3333, 0.1667, 0.1174], ["Ga", 0.5, 0.5, 0.1174], ["Ga", 0.6667, 0.8333, 0.1174], ["Ga", 0.5, 0.0, 0.1174], ["Ga", 0.6667, 0.3333, 0.1174], ["Ga", 0.8333, 0.6667, 0.1174], ["Ga", 0.8333, 0.1667, 0.1174], ["N", 0.1667, 0.6667, 0.1319], ["N", 0.3333, 1.0, 0.1319], ["N", 0.1667, 0.1667, 0.1319], ["N", 0.3333, 0.5, 0.1319], ["N", 0.5, 0.8333, 0.1319], ["N", 0.5, 0.3333, 0.1319], ["N", 0.6667, 0.6667, 0.1319], ["N", 0.8333, 1.0, 0.1319], ["N", 0.6667, 0.1667, 0.1319], ["N", 0.8333, 0.5, 0.1319], ["N", 0.0, 0.8333, 0.1319], ["N", 1.0, 0.3333, 0.1319], ["Ga", 0.1667, 0.6667, 0.1761], ["Ga", 0.3333, 1.0, 0.1761], ["Ga", 0.1667, 0.1667, 0.1761], ["Ga", 0.3333, 0.5, 0.1761], ["Ga", 0.5, 0.8333, 0.1761], ["Ga", 0.5, 0.3333, 0.1761], ["Ga", 0.6667, 0.6667, 0.1761], ["Ga", 0.8333, 1.0, 0.1761], ["Ga", 0.6667, 0.1667, 0.1761], ["Ga", 0.8333, 0.5, 0.1761], ["Ga", 0.0, 0.8333, 0.1761], ["Ga", 1.0, 0.3333, 0.1761], ["N", 0.0, 0.5, 0.1905], ["N", 0.1667, 0.8333, 0.1905], ["N", 0.0, 0.0, 0.1905], ["N", 0.1667, 0.3333, 0.1905], ["N", 0.3333, 0.6667, 0.1905], ["N", 0.3333, 0.1667, 0.1905], ["N", 0.5, 0.5, 0.1905], ["N", 0.6667, 0.8333, 0.1905], ["N", 0.5, 0.0, 0.1905], ["N", 0.6667, 0.3333, 0.1905], ["N", 0.8333, 0.6667, 0.1905], ["N", 0.8333, 0.1667, 0.1905], ["Ga", 0.0, 0.5, 0.2348], ["Ga", 0.1667, 0.8333, 0.2348], ["Ga", 0.0, 0.0, 0.2348], ["Ga", 0.1667, 0.3333, 0.2348], ["Ga", 0.3333, 0.6667, 0.2348], ["Ga", 0.3333, 0.1667, 0.2348], ["Ga", 0.5, 0.5, 0.2348], ["Ga", 0.6667, 0.8333, 0.2348], ["Ga", 0.5, 0.0, 0.2348], ["Ga", 0.6667, 0.3333, 0.2348], ["Ga", 0.8333, 0.6667, 0.2348], ["Ga", 0.8333, 0.1667, 0.2348], ["N", 0.1667, 0.6667, 0.2492], ["N", 0.3333, 1.0, 0.2492], ["N", 0.1667, 0.1667, 0.2492], ["N", 0.3333, 0.5, 0.2492], ["N", 0.5, 0.8333, 0.2492], ["N", 0.5, 0.3333, 0.2492], ["N", 0.6667, 0.6667, 0.2492], ["N", 0.8333, 1.0, 0.2492], ["N", 0.6667, 0.1667, 0.2492], ["N", 0.8333, 0.5, 0.2492], ["N", 0.0, 0.8333, 0.2492], ["N", 1.0, 0.3333, 0.2492], ["H", 0.3333, 1.0, 0.2723], ["H", 0.1667, 0.1667, 0.2723], ["H", 0.3333, 0.5, 0.2723], ["H", 0.5, 0.8333, 0.2723], ["H", 0.6667, 0.6667, 0.2723], ["H", 0.6667, 0.1667, 0.2723], ["H", 0.8333, 0.5, 0.2723], ["H", 0.0, 0.8333, 0.2723], ["H", 1.0, 0.3333, 0.2723], ["O", 0.8016, 0.7342, 0.7737], ["Ti", 0.663, 0.4644, 0.704], ["Ti", 0.6558, 0.4816, 0.9301], ["Y", 0.4277, 0.677, 0.8169], ["Ti", 0.1739, 0.9952, 0.7464], ["O", 0.3573, 0.0196, 0.7516], ["O", 0.259, 0.6025, 0.8555], ["O", 0.6507, 0.3284, 0.9575], ["O", 0.9736, 0.8674, 0.7311], ["O", 0.1165, 0.2874, 0.7824], ["O", 0.3765, 0.6457, 0.6753], ["Ti", 0.1574, 0.2001, 0.8144], ["O", 0.7931, 0.9367, 0.9064], ["O", 0.844, 0.2202, 0.776], ["Ti", 0.2231, 0.2654, 0.7032], ["Ti", 0.9849, 0.6621, 0.934], ["Ti", 0.0237, 0.8153, 0.6932], ["O", 0.912, 0.5502, 0.7861], ["O", 0.65, 0.7269, 0.8162], ["Y", 0.8672, 0.3265, 0.9268], ["O", 0.9528, 0.7615, 0.82], ["O", 0.3418, 0.677, 0.9579], ["O", 0.0405, 0.2366, 0.7263], ["O", 0.5056, 0.5021, 0.9577], ["O", 0.8198, 0.0812, 0.863], ["Ti", 0.6706, 0.1956, 0.7005], ["O", 0.8167, 0.0027, 0.7344], ["O", 0.5342, 0.3345, 0.9105], ["O", 0.0355, 0.6824, 0.7231], ["O", 0.6347, 0.7187, 0.7257], ["O", 0.1191, 0.2749, 0.8488], ["Y", 0.7337, 0.1189, 0.8201], ["O", 0.8646, 0.0179, 0.7995], ["Ti", 0.9319, 0.1384, 0.7626], ["O", 0.2287, 0.5758, 0.789], ["O", 0.079, 0.027, 0.8412], ["O", 0.5091, 0.8923, 0.7999], ["O", 0.335, 0.0151, 0.8162], ["O", 0.8238, 0.1931, 0.675], ["O", 0.1225, 0.828, 0.7753], ["Ti", 0.3365, 0.8257, 0.9362], ["O", 0.9879, 0.8202, 0.9161], ["Y", 0.7402, 0.3489, 0.7656], ["Ti", 0.6559, 0.6652, 0.8646], ["Ti", 0.3963, 0.9655, 0.7123], ["O", 0.3304, 0.7842, 0.7174], ["O", 0.7081, 0.5371, 0.8481], ["O", 0.4583, 0.9971, 0.958], ["Ti", 0.6081, 0.5762, 0.7626], ["O", 0.5502, 0.0234, 0.8575], ["O", 0.9921, 0.5242, 0.9588], ["O", 0.649, 0.1525, 0.9113], ["Ti", 0.1619, 0.6885, 0.8699], ["O", 0.612, 0.4483, 0.7913], ["O", 0.3392, 0.2976, 0.8125], ["O", 0.546, 0.5198, 0.6749], ["Ti", 0.2306, 0.4661, 0.7624], ["O", 0.4762, 0.5208, 0.8484], ["O", 0.6803, 0.6488, 0.9068], ["O", 0.7775, 0.5485, 0.7374], ["O", 0.8323, 0.8369, 0.8568], ["Ti", 0.946, 0.0198, 0.8724], ["O", 0.8332, 0.5149, 0.9143], ["Ti", 0.5172, 0.3924, 0.8299], ["Ti", 0.9437, 0.6938, 0.7604], ["O", 0.1098, 0.2876, 0.673], ["O", 0.8388, 0.6651, 0.6792], ["O", 0.31, 0.4485, 0.7176], ["O", 0.0434, 0.4931, 0.6753], ["O", 0.9764, 0.9487, 0.6771], ["O", 0.1665, 0.7063, 0.9115], ["O", 0.2888, 0.1298, 0.9559], ["Ti", 0.1907, 0.4246, 0.8749], ["O", 0.215, 0.8596, 0.8552], ["O", 0.1185, 0.0391, 0.7878], ["O", 0.6844, 0.352, 0.6733], ["O", 0.59, 0.166, 0.7924], ["O", 0.9844, 0.9715, 0.9583], ["O", 0.3303, 0.4717, 0.9039], ["Ti", 0.8568, 0.5276, 0.8282], ["O", 0.576, 0.7912, 0.8657], ["O", 0.8385, 0.3152, 0.7224], ["O", 0.1245, 0.5017, 0.7313], ["O", 0.1635, 0.8329, 0.9575], ["Ti", 0.1288, 0.9113, 0.8158], ["O", 0.4675, 0.8569, 0.9098], ["Ti", 0.4747, 0.5963, 0.7014], ["O", 0.1364, 0.7641, 0.6709], ["Ti", 0.7954, 0.8732, 0.7082], ["O", 0.4807, 0.2359, 0.8521], ["O", 0.5804, 0.0519, 0.7274], ["O", 0.1996, 0.3718, 0.9597], ["Ti", 0.5114, 0.1628, 0.9282], ["O", 0.5996, 0.2913, 0.7238], ["Ti", 0.1562, 0.6389, 0.7049], ["Ti", 0.8114, 0.8218, 0.9345], ["O", 0.0853, 0.0852, 0.9026], ["O", 0.6902, 0.8182, 0.9605], ["O", 0.3189, 0.2276, 0.6753], ["Ti", 0.1333, 0.0047, 0.9327], ["O", 0.9905, 0.5817, 0.8571], ["O", 0.8556, 0.192, 0.9596], ["O", 0.5267, 0.4662, 0.7295], ["O", 0.4381, 0.5602, 0.7736], ["Ti", 0.3482, 0.5081, 0.9427], ["Ti", 0.444, 0.0035, 0.7863], ["Ti", 0.6353, 0.9479, 0.8864], ["O", 0.2162, 0.9606, 0.7066], ["Ti", 0.9804, 0.3235, 0.6992], ["O", 0.8269, 0.6609, 0.9585], ["Ti", 0.4024, 0.0508, 0.8599], ["Ti", 0.8292, 0.8373, 0.8105], ["O", 0.4968, 0.0496, 0.6753], ["O", 0.0501, 0.4022, 0.8958], ["O", 0.3595, 0.0387, 0.9027], ["O", 0.7933, 0.3482, 0.8261], ["O", 0.6922, 0.862, 0.6761], ["O", 0.2223, 0.17, 0.7372]]}, "definitions": "The barrier for holes is the channel's valence edge less the insulator's, and that for electrons is the insulator's conduction edge less the channel's. By our own rule, the glass's valence edge passes over one filled level for every 20 anions, which in oxides usually puts it 0.2 to 0.7 eV under the highest, and with nitrogen can put it further. Its conduction edge passes over up to as many empty levels that are spread over fewer than ten atoms.", "run_times": ["r²SCAN and HSE06 on the channel's crystal (4 atoms): 11 s on 16 vCPUs (Intel Xeon).", "melt, quench and vibrations of the glass with PET-MAD, 6 runs (106 atoms): 1,101 to 1,842 s each on 4 vCPUs (AMD EPYC, Intel Xeon).", "r²SCAN relaxation of the glass in the DFT code, 6 runs (106 atoms): 194 to 820 s each on 16 vCPUs (Intel Xeon).", "levels of the glass in the DFT code, once with HSE06 and twice with dielectric-dependent PBE0, 6 runs (106 atoms): 251 to 844 s each on 16 vCPUs (AMD EPYC, Intel Xeon).", "melt and quench of the insulator on the channel with PET-MAD, 10 runs (286 atoms): 1,001 to 1,907 s each on 16 vCPUs (AMD EPYC).", "r²SCAN relaxation of the stack in the DFT code, 10 runs (376 atoms): 337 to 769 s each on 16 vCPUs (AMD EPYC, Intel Xeon)."]}